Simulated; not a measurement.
{"formula": "BaIn2O4", "space_group": "P2_1/c", "property": "relaxed structure and ground state", "method": {"name": "PBE", "program": "dft", "in_general": "The crystal is relaxed with density functional theory in a plane-wave PAW code, using PBE, a GGA functional, with spin. DFT starts from a learned potential's guess (PET-MAD or PET-OMat) where that lies near the starting structure, and from the starting structure too where the guess goes far. A few collinear magnetic orders are tried wherever a moment survives, and the relaxation keeps the starting symmetry unless such an order lowers it. All this is at 0 K, for perfectly ordered crystals, without zero-point energy, spin–orbit coupling, a Hubbard U or long-range dispersion forces."}, "values": {"volume_Å3_per_atom": 15.33, "density_g_per_cm3": 6.67, "formation_energy_eV_per_atom": -1.856, "band_gap_eV": 1.28, "least_direct_gap_eV": 1.28, "magnetic_order": "none"}, "structure": {"cell": {"a": 10.554, "b": 5.915, "c": 14.651, "beta": 110.12}, "sites": [["Ba", "4e", 0.0786, 0.2463, 0.4405], ["Ba", "4e", 0.2445, 0.7434, 0.3096], ["In", "4e", 0.0818, 0.2445, 0.1869], ["In", "4e", 0.2734, 0.75, 0.5707], ["In", "4e", 0.3786, 0.2465, 0.6942], ["In", "4e", 0.4437, 0.2468, 0.4473], ["O", "4e", 0.0091, 0.0269, 0.2718], ["O", "4e", 0.091, 0.6897, 0.4465], ["O", "4e", 0.1876, 0.0459, 0.6129], ["O", "4e", 0.2158, 0.51, 0.6568], ["O", "4e", 0.2845, 0.1971, 0.8171], ["O", "4e", 0.3674, 0.5797, 0.9791], ["O", "4e", 0.4173, 0.0517, 0.0649], ["O", "4e", 0.4597, 0.5951, 0.1918]], "relaxed_in": "PBE", "starting_structure": "a calculated one from the Materials Project", "before_relaxation": {"space_group": "P2_1/c", "cell": {"a": 10.577, "b": 5.93, "c": 14.674, "beta": 109.97}, "sites": [["Ba", "4e", 0.0797, 0.2437, 0.4388], ["Ba", "4e", 0.2447, 0.7424, 0.3093], ["In", "4e", 0.0822, 0.2426, 0.1863], ["In", "4e", 0.2733, 0.7492, 0.5704], ["In", "4e", 0.3788, 0.2457, 0.6939], ["In", "4e", 0.4443, 0.2461, 0.4468], ["O", "4e", 0.0093, 0.0172, 0.2682], ["O", "4e", 0.0907, 0.6934, 0.4469], ["O", "4e", 0.1883, 0.0432, 0.6146], ["O", "4e", 0.2167, 0.5073, 0.6556], ["O", "4e", 0.2835, 0.2016, 0.8177], ["O", "4e", 0.3674, 0.5788, 0.9798], ["O", "4e", 0.4186, 0.0523, 0.0652], ["O", "4e", 0.4602, 0.5962, 0.1917]]}}, "notes_on_the_results": {"notes": ["Relaxed BaIn₂O₄: space group P2_1/c, 56 atoms in the primitive cell, 15.33 Å³ per atom, 6.67 g/cm³", "Neighbours: Ba1 has 11 O at 2.63 to 3.48 Å [1 more O at 3.61 Å]. Ba2 has 9 O at 2.59 to 3.41 Å [1 more O at 3.59 Å]. In1 has 6 O at 2.11 to 2.35 Å [InO₆ octahedron, uneven bonds, angles 78 to 97°]. In2 has 6 O at 2.12 to 2.36 Å [InO₆ octahedron, uneven bonds, angles 78 to 104°]. In3 has 6 O at 2.15 to 2.39 Å [InO₆ octahedron, uneven bonds, angles 77 to 106°]. In4 has 6 O (5 at 2.09 to 2.37 and 1 at 2.73 Å). O1 has 2 In at 2.11 and 2.12 Å (161° apart) and 4 Ba (3 at 2.66 to 2.89 and 1 at 3.36 Å). O2 has 2 In at 2.18 and 2.19 Å (161° apart) and 4 Ba at 2.63 to 3.29 Å. O3 has 3 In (1 at 2.16, 1 at 2.19 and 1 at 2.29 Å) and 3 Ba (1 at 2.67, 1 at 3.16 and 1 at 3.23 Å). O4 and O6 have 3 In at 2.12 to 2.24 Å and 2 Ba (1 at 2.59 to 2.60 and 1 at 3.27 to 3.48 Å). O5 has 3 In (1 at 2.09 and 2 at 2.35 Å) and 3 Ba (1 at 2.64, 1 at 3.29 and 1 at 3.33 Å). O7 has 4 In at 2.19 to 2.39 Å. O8 has 4 In (3 at 2.15 to 2.34 and 1 at 2.73 Å) and 1 Ba at 3.41 Å. The shortest In–In distance is 3.09 Å and Ba–In 3.46 Å.", "Formation energy: −1.856 eV per atom, from bcc Ba (space group Im-3m), tetragonal In (space group I4/mmm) and O₂ molecules.", "Magnetism: no moments survive from a start with parallel spins.", "Band gap (PBE): 1.28 eV, direct, at Γ."]}, "run_times": {"this_calculation": ["The learned potential PET-MAD, first guess at the structure, which DFT may not use (56 atoms): 16 s on 4 vCPUs (Intel Xeon).", "PBE single point, 2 runs (56 atoms): 16 s (50 k-points) and 33 s (12 k-points, spin-polarised) on 16 vCPUs (AMD EPYC).", "PBE relaxation (56 atoms, 12 k-points, 7 steps): 40 s on 16 vCPUs (Intel Xeon).", "PBE single point with band energies, 2 runs (56 atoms, 12 k-points): 9 s (bands at 5 k-points) and 28 s (bands at 40 k-points) on 16 vCPUs (AMD EPYC).", "Together these used 35 vCPU-minutes."]}}